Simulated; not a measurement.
{"formula": "Zn2(TeO3)Br2", "space_group": "Pccn", "property": "refractive index and optical absorption", "method": {"name": "r²SCAN+rVV10 by independent particles, moved to HSE06's gap, without excitons, local fields, phonons or spin–orbit coupling", "program": "dft", "known_error": "In our tests on 54 crystals with direct gaps over 1.2 eV, it missed the refractive index measured below the gap by 3% on average, while Abbe numbers were about a quarter too high, and absorption near the edge was often only half the measured."}, "notes": ["Local fields would lower the index and the absorption most for light polarised perpendicular to its layers. In our tests on four layered semiconductors, that index less the one within the layers was 0.2 to 0.6 too high, so a large birefringence may be half the real one, and a small one many times too small or of the wrong sign. If p, d or f levels of Te form a band edge, spin–orbit coupling mixes them, which can brighten a weak or forbidden transition, though not one that parity forbids.", "The remaining notes are on the crystal's structure and ground state.", "The gap in r²SCAN+rVV10 is typically 20 to 30% too narrow, by our tests.", "With spin–orbit coupling a gap in r²SCAN+rVV10 is usually too narrow, so it needn't be nearer the real one than the gap without."], "caution": "Some of these results are doubtful; see the notes after them.", "structure": {"cell": {"a": 10.487, "b": 15.97, "c": 7.647}, "sites": [["Zn", "8e", 0.0089, 0.1078, 0.1591], ["Zn", "8e", 0.2361, 0.0237, 0.3998], ["Te", "8e", 0.0286, 0.0945, 0.7104], ["Br", "8e", 0.0877, 0.2122, 0.3471], ["Br", "8e", 0.2078, 0.6287, 0.4423], ["O", "8e", 0.0575, 0.0108, 0.3065], ["O", "8e", 0.0893, 0.0778, 0.94], ["O", "8e", 0.1895, 0.0535, 0.6447]], "relaxed_in": "r²SCAN+rVV10", "starting_structure": "a measured one from the Crystallography Open Database"}, "values": {"refractive_index_at_long_wavelengths": 1.95, "electronic_permittivity": 3.8, "refractive_index_at_589_nm": 2.0, "refractive_index_at_589_nm_by_polarisation": {"along a": 2.0, "along b": 2.03, "along c": 1.99}, "birefringence_at_long_wavelengths": 0.036, "birefringence_at_589_nm": 0.041, "abbe_number": 24, "onset_of_direct_absorption_at_1_per_μm_eV": 4.6, "onset_above_band_gap_eV": 0.05, "onset_of_direct_absorption_at_10_per_μm_eV": 4.67, "direct_absorption_at_589_nm_per_μm": 0, "efficiency_of_an_ideal_solar_cell_0.5_μm_thick_by_direct_absorption_percent": 0.0}, "ground_state": {"method": "r²SCAN+rVV10", "program": "dft", "energy_above_hull_meV_per_atom": 0, "magnetic_order": "none"}, "notes_on_the_results": {"notes": ["Every transition is moved up by 0.79 eV, which makes the least direct gap 4.58 eV, as in HSE06. The band gap in HSE06 is 4.55 eV, and without phonons nothing is absorbed between the two.", "The transition across r²SCAN+rVV10's least direct gap, at Γ, is weak: its Kane energy 2|p|²/m is 0.07 eV, as a mean over polarisations (0.03 along a, 0.17 along b and 0.00 along c). That is summed over the 2 transitions within about 0.03 eV of the lowest. The first transition at that point whose mean Kane energy is 1 eV or more lies 0.12 eV higher. But absorption is strong just above that gap, so the transition across the least direct gap doesn't describe the edge.", "The polarisations' onsets lie close together: their spread, from where one reaches 1 per μm to where all do, is 0.01 eV.", "Up to 12 eV, the mean ε₂, smoothed by 0.1 eV, has peaks of 4.3 at 5.6 eV, 3.5 at 8.2 eV and 4.0 at 11.0 eV.", "Spin–orbit coupling, which is left out, narrows the least direct gap by 0.12 eV, and may move the onsets by as much.", "The onsets share the error of HSE06's gap. In our tests on crystals other than halides to which it gave 4 to 6 eV, HSE06 missed 14 measured band gaps by 0.4 eV on average, nearly always too narrow, and 28 edges of absorption by as much, either way.", "The remaining notes are on the crystal's structure and ground state.", "The ground state's band edges weren't searched for again with spin–orbit coupling, so its gap with that may be too wide."]}, "run_times": {"this_property": ["HSE06 single point with band energies (64 atoms, 4 k-points, bands at 6 k-points): 1.7 min on 32 vCPUs (Intel Xeon).", "r²SCAN+rVV10 single point with independent-particle optics (64 atoms, 18 k-points, 532 bands, k·p interpolation between the k-points): 71 s on 16 vCPUs (AMD EPYC).", "r²SCAN+rVV10 single point with independent-particle optics (64 atoms, 18 k-points, 1 k-point for the optics, 128 empty bands): 63 s on 16 vCPUs (AMD EPYC).", "Together these used 89 vCPU-minutes."]}}